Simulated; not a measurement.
{"material": "amorphous SiO₂/largely crystalline HfO₂ with an oxide layer of B", "family": "dipole layers between amorphous silica and largely crystalline hafnia", "design": {"dopant": "B", "codopant": null, "share": 50}, "added_cations_1e14_per_cm2": {"B": 7.26}, "method": "Learned potentials made this structure. NEP89 quenched the two films, and PET-MAD relaxed them, and then, with every mass set to 25 u, melted the middle of the stack at 5000 K, held it at 3200 K for 4.5 ps, cooled it to 1400 K in 9 ps and then to 100 K, and relaxed it. r²SCAN at 500 eV (PAW, Γ point, dipole correction) then relaxed it for up to 12 steps, towards 0.12 eV/Å. Atoms tagged 0 stayed where the potentials put them, and those tagged 2 moved as one body. A threshold shift is the vacuum step of a blank, which is the same stack with a layer of HfO₂, less this stack's.", "check_against_measurements": "This method missed its check: for six elements, differences between mean shifts were 0.32 V off, where 0.25 was allowed and predicting no change gives 0.44. That supports a large change's direction, and not its size. The other quantities are unchecked. No measured shift was compared for B.", "limits": "There is no silicon channel, gate metal or fixed charge, and the layer was put at the interface by hand. The potentials have no explicit long-range electrostatics. PET-MAD's energies favour large dipoles more than r²SCAN's do, so it probably exaggerates differences between layers. The slab's free faces can set its gap.", "note": "This is one small glass. Its step scatters by about 0.8 V from glass to glass, so only the mean of many is a prediction. A state's shares are as the DFT code divides it among the atoms, and another division would give other shares.", "caution": "Some of these results are doubtful; see the notes after them.", "zero_of_the_shifts": "The blank only adds HfO₂ to HfO₂, which should shift nothing, yet its vacuum step lies 0.26 ± 0.05 V from that of the stack with no layer, for an unknown cause. So the zero of these shifts is unsure by about that much, and those from the blank were mostly more negative than the measured ones. This layer's mean shift is negative from the blank and positive from the stack with no layer, so the calculation doesn't show which way it moves a threshold.", "threshold_shift_of_all_cells_V": {"mean": -0.07, "standard_error": 0.08, "cells": 127, "mean_from_the_stack_with_no_layer": 0.189}, "r2SCAN": {"vacuum_step_hafnia_less_silica_eV": -1.541, "slab_gap_eV": 4.343, "highest_filled_state_shares": {"Si": 0.01, "O": 0.95, "Hf": 0.01, "B": 0.03}, "lowest_empty_state_shares": {"Si": 0.0, "O": 0.4, "Hf": 0.6, "B": 0.0}, "threshold_shift_V": 0.92, "largest_force_left_eV_per_angstrom": 0.109, "dopants": {"B": {"effective_coordination_number": 2.97, "oxygen_bond_angstrom": 1.371, "share_of_its_oxygens_on_Si": 0.24, "share_of_its_oxygens_on_Hf": 0.67}}, "Si_O_Si_bridges": 44, "oxygens_on_one_Si": 8, "O_O_bonds": 0}, "structure_from_the_learned_potentials": {"cell_angstrom": [10.5, 10.5, 29.0], "elements": "Si O O Si Si O O O O Si O O O Si O Si O Si O O O O Si O Si Si Si Si O O Si O O O Si Si Si Si O O O O Si O O O Si O O O O O O O O Si O O O O O O O O O Si O Si O Si O Si O O O Hf O O Hf O Hf Hf Hf O O Hf Hf O Hf O O O Hf O Hf O O O O O Hf Hf O O Hf O Hf O O O O O O Hf Hf O O Hf O O O O O Hf O Hf O O O Hf O Hf O O O Hf Hf O O Hf O O O O B O O O B B O B O B O B O B O O O O B O", "tags": "01111010111010101101110001110011001101001000010100111111110111100010000121221121212121122221121111212221221111211112212212112222221221121211212111111111111111111111", "positions_angstrom": [[6.169, 8.598, 8.641], [0.616, 2.646, 11.813], [9.928, 3.274, 9.679], [8.969, 10.271, 11.4], [8.4, 5.639, 12.01], [3.147, 6.063, 6.882], [1.74, 7.248, 11.695], [7.966, 6.501, 6.139], [5.59, 8.042, 10.023], [0.889, 0.024, 13.331], [8.081, 4.448, 15.186], [3.481, 0.656, 8.302], [7.399, 4.362, 11.895], [1.668, 5.991, 7.572], [2.261, 8.719, 16.314], [1.436, 3.488, 6.273], [4.116, 8.338, 12.061], [1.81, 2.642, 12.889], [7.749, 8.847, 8.833], [3.526, 3.442, 15.285], [4.961, 1.286, 10.32], [1.94, 9.848, 12.282], [9.06, 3.06, 6.619], [9.16, 4.525, 7.263], [2.323, 1.757, 8.49], [0.196, 3.932, 10.936], [5.837, 4.616, 12.183], [2.207, 6.187, 10.548], [2.502, 4.258, 5.26], [5.231, 5.897, 5.482], [8.672, 7.762, 9.688], [9.855, 5.035, 11.722], [0.892, 1.212, 9.011], [1.892, 6.64, 9.052], [4.862, 7.217, 11.177], [2.32, 4.484, 15.065], [6.396, 6.218, 6.626], [2.579, 8.392, 12.498], [6.425, 4.864, 7.563], [9.197, 1.808, 7.652], [8.358, 6.209, 13.531], [5.918, 7.503, 7.482], [6.14, 3.351, 6.986], [2.119, 2.193, 6.937], [5.834, 2.175, 8.056], [2.991, 2.805, 9.551], [3.899, 4.96, 5.909], [5.741, 6.248, 12.104], [10.445, 3.09, 5.678], [4.702, 3.563, 6.237], [2.582, 8.216, 14.117], [3.224, 2.333, 12.167], [1.592, 4.725, 10.705], [1.675, 4.069, 13.654], [3.806, 6.176, 10.553], [4.042, 2.559, 10.788], [4.999, 3.825, 11.056], [8.976, 0.845, 10.166], [7.493, 2.953, 6.104], [5.384, 4.198, 13.652], [8.104, 6.719, 10.813], [9.42, 8.848, 10.686], [1.296, 4.292, 16.35], [9.209, 6.753, 8.47], [0.376, 6.528, 6.652], [5.028, 0.92, 8.72], [7.619, 10.329, 12.331], [9.854, 1.72, 9.134], [5.696, 10.062, 8.22], [9.309, 6.097, 7.022], [1.32, 4.409, 7.633], [5.093, 3.895, 15.208], [7.392, 10.035, 21.922], [9.039, 8.668, 20.049], [2.139, 2.299, 23.688], [5.643, 3.67, 22.213], [7.32, 3.508, 17.939], [3.713, 5.927, 17.962], [3.894, 6.254, 23.315], [2.146, 3.353, 20.107], [2.142, 3.669, 22.215], [3.859, 7.233, 16.315], [9.142, 8.921, 22.215], [0.73, 9.604, 14.678], [5.645, 5.109, 23.739], [7.465, 2.093, 19.314], [0.338, 7.19, 19.68], [7.391, 7.509, 21.731], [0.394, 6.256, 23.315], [0.389, 7.508, 21.731], [9.142, 7.55, 23.688], [8.142, 1.028, 17.561], [2.159, 9.682, 18.315], [5.644, 10.359, 23.738], [2.149, 4.586, 18.493], [1.491, 1.416, 13.885], [8.917, 6.043, 19.941], [0.845, 2.918, 18.027], [2.139, 7.549, 23.69], [9.154, 0.912, 19.855], [2.141, 8.92, 22.216], [7.394, 6.255, 23.314], [3.887, 7.508, 21.732], [5.752, 10.411, 16.604], [0.392, 1.006, 23.313], [0.392, 10.033, 21.925], [0.526, 1.792, 19.658], [2.125, 6.125, 19.843], [2.128, 8.626, 20.071], [0.103, 5.273, 18.69], [0.388, 2.257, 21.729], [3.832, 8.402, 18.084], [2.752, 5.994, 15.222], [7.955, 2.495, 15.896], [7.25, 7.405, 19.609], [9.142, 10.359, 23.739], [3.886, 2.257, 21.729], [5.651, 4.674, 18.177], [0.394, 4.785, 21.926], [2.143, 10.358, 23.739], [2.26, 0.781, 19.822], [5.64, 2.3, 23.684], [5.673, 8.561, 20.087], [3.94, 7.23, 19.671], [2.145, 5.107, 23.74], [3.893, 1.006, 23.313], [9.14, 2.3, 23.684], [3.893, 4.784, 21.925], [5.64, 7.55, 23.687], [9.143, 3.671, 22.213], [9.272, 3.613, 19.939], [7.393, 1.007, 23.311], [3.892, 10.033, 21.925], [5.734, 0.959, 18.814], [3.883, 3.438, 18.189], [5.642, 8.921, 22.214], [3.956, 1.99, 19.549], [7.388, 2.26, 21.728], [5.698, 3.233, 20.015], [9.24, 9.938, 18.346], [9.144, 5.109, 23.739], [0.478, 0.381, 18.08], [7.393, 4.786, 21.923], [0.355, 8.414, 18.164], [9.528, 4.898, 19.477], [8.261, 6.817, 15.768], [7.941, 1.236, 14.335], [9.989, 2.676, 16.058], [1.8, 8.853, 15.052], [5.825, 9.567, 15.492], [3.733, 0.582, 17.817], [7.349, 0.208, 13.67], [7.997, 8.331, 17.679], [7.775, 7.122, 16.974], [7.034, 6.299, 17.801], [8.213, 5.738, 14.836], [5.619, 5.994, 19.763], [5.096, 0.406, 17.663], [10.051, 0.169, 12.516], [5.949, 2.701, 15.806], [5.274, 5.224, 16.156], [5.315, 8.307, 15.599], [0.455, 3.208, 16.736], [6.405, 9.92, 14.315]]}, "structure_after_r2SCAN": {"cell_angstrom": [10.5, 10.5, 29.0], "elements": "Si O O Si Si O O O O Si O O O Si O Si O Si O O O O Si O Si Si Si Si O O Si O O O Si Si Si Si O O O O Si O O O Si O O O O O O O O Si O O O O O O O O O Si O Si O Si O Si O O O Hf O O Hf O Hf Hf Hf O O Hf Hf O Hf O O O Hf O Hf O O O O O Hf Hf O O Hf O Hf O O O O O O Hf Hf O O Hf O O O O O Hf O Hf O O O Hf O Hf O O O Hf Hf O O Hf O O O O B O O O B B O B O B O B O B O O O O B O", "tags": "01111010111010101101110001110011001101001000010100111111110111100010000121221121212121122221121111212221221111211112212212112222221221121211212111111111111111111111", "positions_angstrom": [[6.169, 8.598, 8.641], [0.57, 2.633, 11.808], [9.962, 3.278, 9.641], [9.142, 10.191, 11.376], [8.469, 5.584, 11.849], [3.147, 6.063, 6.882], [1.833, 7.183, 11.647], [7.966, 6.501, 6.139], [5.657, 7.97, 10.018], [1.062, -0.13, 13.39], [8.384, 4.092, 15.097], [3.481, 0.656, 8.302], [7.52, 4.307, 11.488], [1.668, 5.991, 7.572], [2.611, 8.414, 16.276], [1.436, 3.488, 6.273], [4.248, 8.2, 12.066], [1.798, 2.547, 12.838], [7.749, 8.847, 8.833], [3.837, 3.269, 15.007], [4.968, 1.228, 10.324], [2.159, 9.76, 12.356], [9.06, 3.06, 6.619], [9.16, 4.525, 7.263], [2.323, 1.757, 8.49], [0.265, 3.921, 10.878], [6.011, 4.459, 12.022], [2.286, 6.125, 10.504], [2.502, 4.258, 5.26], [5.231, 5.897, 5.482], [8.707, 7.783, 9.653], [9.969, 5.122, 11.558], [0.892, 1.212, 9.011], [1.892, 6.64, 9.052], [4.96, 7.091, 11.15], [2.538, 4.232, 15.008], [6.396, 6.218, 6.626], [2.711, 8.258, 12.484], [6.425, 4.864, 7.563], [9.197, 1.808, 7.652], [8.372, 5.881, 13.435], [5.918, 7.503, 7.482], [6.14, 3.351, 6.986], [2.119, 2.193, 6.937], [5.834, 2.175, 8.056], [3.022, 2.8, 9.521], [3.899, 4.96, 5.909], [5.789, 6.077, 12.094], [10.445, 3.09, 5.678], [4.702, 3.563, 6.237], [2.676, 7.924, 14.058], [3.201, 2.243, 12.107], [1.703, 4.648, 10.683], [1.752, 3.948, 13.645], [3.884, 6.106, 10.473], [4.043, 2.499, 10.76], [5.006, 3.751, 11.002], [9.064, 0.837, 10.218], [7.493, 2.953, 6.104], [5.869, 3.832, 13.494], [8.123, 6.804, 10.827], [9.584, 8.828, 10.566], [1.669, 3.784, 16.333], [9.209, 6.753, 8.47], [0.376, 6.528, 6.652], [5.028, 0.92, 8.72], [7.781, 10.205, 12.266], [9.854, 1.72, 9.134], [5.696, 10.062, 8.22], [9.309, 6.097, 7.022], [1.32, 4.409, 7.633], [5.397, 3.714, 15.017], [7.789, 9.318, 21.857], [9.444, 7.982, 19.989], [2.535, 1.582, 23.622], [6.039, 2.954, 22.147], [7.733, 2.963, 17.924], [4.058, 5.35, 17.842], [4.291, 5.537, 23.25], [2.546, 2.694, 20.026], [2.538, 2.952, 22.149], [4.2, 6.805, 16.266], [9.538, 8.204, 22.15], [1.034, 9.48, 14.765], [6.041, 4.392, 23.673], [7.847, 1.482, 19.272], [0.727, 6.558, 19.605], [7.787, 6.792, 21.665], [0.791, 5.539, 23.25], [0.786, 6.791, 21.665], [9.538, 6.833, 23.623], [8.526, 0.494, 17.531], [2.526, 9.108, 18.302], [6.04, 9.642, 23.672], [2.563, 3.975, 18.426], [1.528, 1.337, 13.863], [9.271, 5.348, 19.853], [1.289, 2.277, 17.913], [2.536, 6.832, 23.625], [9.519, 0.255, 19.833], [2.538, 8.203, 22.151], [7.79, 5.538, 23.249], [4.283, 6.791, 21.666], [6.108, 10.045, 16.466], [0.789, 0.289, 23.247], [0.788, 9.316, 21.859], [0.896, 1.177, 19.575], [2.527, 5.467, 19.796], [2.495, 7.952, 20.016], [0.506, 4.627, 18.641], [0.785, 1.54, 21.663], [4.204, 7.834, 18.054], [2.865, 5.747, 15.262], [8.261, 2.187, 15.909], [7.642, 6.712, 19.534], [9.538, 9.642, 23.673], [4.282, 1.54, 21.664], [6.019, 4.106, 17.862], [0.79, 4.068, 21.86], [2.539, 9.641, 23.674], [2.624, 0.151, 19.78], [6.036, 1.583, 23.618], [6.07, 7.858, 20.028], [4.335, 6.568, 19.593], [2.541, 4.39, 23.674], [4.289, 0.289, 23.248], [9.536, 1.583, 23.619], [4.289, 4.067, 21.86], [6.036, 6.833, 23.621], [9.539, 2.954, 22.147], [9.705, 2.931, 19.854], [7.789, 0.29, 23.246], [4.288, 9.316, 21.86], [6.128, 0.334, 18.762], [4.301, 2.865, 18.121], [6.038, 8.204, 22.149], [4.344, 1.398, 19.492], [7.784, 1.543, 21.662], [6.081, 2.528, 19.999], [9.592, 9.358, 18.306], [9.54, 4.392, 23.673], [0.829, -0.224, 18.037], [7.79, 4.069, 21.857], [0.742, 7.8, 18.106], [9.928, 4.231, 19.404], [8.591, 6.449, 15.651], [8.037, 0.963, 14.357], [10.255, 2.303, 16.061], [2.063, 8.614, 15.058], [6.099, 9.188, 15.372], [4.11, 0.02, 17.784], [7.506, -0.053, 13.615], [8.313, 7.787, 17.659], [8.121, 6.633, 16.886], [7.438, 5.707, 17.643], [8.439, 5.388, 14.726], [5.998, 5.31, 19.576], [5.468, -0.127, 17.602], [10.222, -0.062, 12.548], [6.202, 2.681, 15.953], [5.536, 5.081, 15.905], [5.577, 7.947, 15.499], [0.819, 2.706, 16.699], [6.624, 9.55, 14.171]]}, "notes_on_the_results": {"known_limit": "The melt's height was fixed by an assumed volume for each oxide, mostly near its crystal's, so the added thickness largely repeats that input, and says little about which volumes suit a glass. Also, the blank's own HfO₂ opens about two Si–O–Si bridges a cell, and leaves about four more oxygens on one Si, so a gain in bridges against the blank needn't mean that a layer makes any. "}, "run_times": ["melt and quench of 2 cells with the learned potential PET-MAD, 64 runs (164 atoms): 2,351 to 4,803 s each on 4 vCPUs (AMD EPYC, Intel Xeon).", "r²SCAN relaxation, 128 runs (164 atoms): 96 to 655 s each on 16 vCPUs (AMD EPYC, Intel Xeon).", "HSE06 single point, 4 runs (164 atoms): 414 to 902 s each on 16 vCPUs (AMD EPYC, Intel Xeon)."]}